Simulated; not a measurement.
{"formula": "Ba2CuUO6", "space_group": "I4/mmm", "property": "orbital make-up of the electronic states", "method": {"name": "r²SCAN+U (U = 3 eV on Cu), with Löwdin's projections of the states", "program": "our DFT code", "known_error": "In our tests on eleven compounds of Cr to Ni, VASP's U, which acts on other orbitals than our DFT code's, gave the d states 1 to 9 points more of the valence edge, in one made the lowest empty state another band's, and moved the d states' centre up by up to 0.4 eV and the anion's p down by up to 0.6 in the five where those were compared, while another choice of orbitals often changes a share by 10 to 60% of itself."}, "notes": ["Our DFT code projects the states on free atoms' orbitals, made orthogonal by Löwdin's method, and our own script averages over energy, so counts and shares are approximate.", "A shell's centre is the mean energy of the middle 80% of its filled states, over all its element's atoms, and its marks are the means around their 10% and 90% points. Its count includes its share of the bonds, so a formally empty shell has one too.", "What a shell has below the lowest energy that is counted, as in the 2s bands of N, O and F, is left out, so its count can be short.", "Energies are from the valence-band top, and states are counted down to −12 eV, or −17 for Ba 5p. A shell may have gaps between its marks, so its centre is a mean and needn't be a level. Weight in a distant band can pull a mark far out, and the centre too.", "The U lowers the filled states of the shell that it acts on and raises the empty ones, so these figures depend on its size.", "In reality the 5f states of U are much changed by spin–orbit coupling and by correlation, which are left out, so their figures are only a rough guide.", "The shares of the highest filled and the lowest empty state are means over any states that are degenerate with them. Those within 0.3 eV can differ, since a flatter band nearby can outweigh that state.", "The rest of the states lies in shells that aren't named, such as most elements' outer s, or in no orbital, as between the atoms. Most metals' empty p shells aren't projected on, so their neighbours' counts and shares take in part of that weight.", "The empty d shell of Ba is projected on for the shares, and not for the counts.", "The d shells of Ba and U are wide enough to take in part of the neighbours' states, so their weight in the filled states can be too high.", "These states are calculated without spin–orbit coupling, which would split Ba 5p.", "The remaining notes are on the crystal's structure and ground state.", "In our tests on ten oxides and oxychlorides of divalent Cu, the gap in r²SCAN with a U missed measured ones by 0.4 eV on average, and was from 1.0 too narrow to 0.4 too wide.", "With spin–orbit coupling a gap in r²SCAN+U is usually too narrow, so it needn't be nearer the real one than the gap without.", "r²SCAN+U can choose the wrong magnetic order, or give one to a crystal that really has none."], "caution": "The crystal's structure or ground state is in some doubt; see the notes after the results.", "values": {"filled_shells": {"Ba 5p": {"electrons_per_atom": 5.9, "centre_eV": -11.58, "lower_mark_eV": -11.8, "upper_mark_eV": -10.8}, "Cu 3d": {"electrons_per_atom": 9.2, "centre_eV": -3.55, "lower_mark_eV": -5.2, "upper_mark_eV": -1.4}, "U 6d": {"electrons_per_atom": 1.9, "centre_eV": -3.74, "lower_mark_eV": -7.4, "upper_mark_eV": -2.6}, "U 5f": {"electrons_per_atom": 2.5, "centre_eV": -2.48, "lower_mark_eV": -3.7, "upper_mark_eV": -0.9}, "O 2p": {"electrons_per_atom": 4.9, "centre_eV": -2.6, "lower_mark_eV": -4.5, "upper_mark_eV": -1.0}}, "shares_within_0.3_eV_of_the_valence_band_top_percent": {"O 2p": 65, "Cu 3d": 13, "U 5f": 13, "the rest": 8}, "shares_within_0.3_eV_of_the_conduction_band_bottom_percent": {"U 5f": 72, "Cu 3d": 19, "O 2p": 6, "Ba 5d": 1, "the rest": 2}, "shares_of_the_highest_filled_state_percent": {"O 2p": 65, "U 5f": 15, "Cu 3d": 11, "the rest": 8}, "shares_of_the_lowest_empty_state_percent": {"U 5f": 98, "Ba 5d": 2}}, "structure": {"cell": {"a": 5.784, "c": 8.894}, "sites": [["Ba", "4d", 0, 0.5, 0.25], ["Cu", "2a", 0, 0, 0], ["U", "2b", 0, 0, 0.5], ["O", "4e", 0, 0, 0.2724], ["O", "8h", 0.2431, 0.2431, 0]], "relaxed_in": "r²SCAN+U (U = 3 eV on Cu)", "starting_structure": "a calculated one from the Materials Project"}, "ground_state": {"method": "r²SCAN+U", "program": "our DFT code", "energy_above_hull_meV_per_atom": 16, "magnetic_order": "antiferromagnetic"}, "notes_on_the_results": {"notes": ["The highest energy at which Ba 5p holds most of the states is −11.32 eV, and the next band begins 5.05 eV above that.", "The remaining notes are on the crystal's structure and ground state.", "The electrons with a U may settle in several states, and this is the lowest that a search found in this cell."]}, "run_times": {"this_property": ["Our DFT code, r²SCAN+U single point with density of states, 2 runs (20 atoms, 48 k-points, 567-point k-mesh for the density of states, spin-polarised): 76 to 77 s each on 16 vCPUs (AMD EPYC).", "Of these, the runs added for the analysis of the shells (methods run: r²SCAN+U) used 21 vCPU-minutes.", "Of these, the runs added for the analysis of the band edges (methods run: r²SCAN+U) used 20 vCPU-minutes.", "A calculation may also rest on runs that weren't added for it."]}}